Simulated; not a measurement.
{"material": "amorphous Si₇₉Mg₂₁ oxynitride with 47% N", "family": "silicate glasses and oxynitrides", "design": {"base": "Si", "second": "Mg", "second_percent": 21, "third": null, "third_percent": 0, "fourth": null, "fourth_percent": 0, "nitrogen": 47}, "nominal_atomic_percent": {"Mg": 8.57, "N": 27.81, "O": 31.36, "Si": 32.25}, "method": "One cell of this glass, which learned potentials quenched from the melt and DFT then relaxed. One cell's values scatter about the glass's. Springs kept the hot anions from pairing. So fast a quench leaves more disorder than a real glass has, and the composition may really crystallise or unmix. VASP then calculated the cells in r²SCAN+rVV10 at one k-point, without spin. A cell counts as relaxed if no force is over 0.15 eV/Å. A learned potential proposes how the ions follow a strain or a field, and directions in which it slides are pinned. That can leave one cell's modulus a fifth too high. The moduli are Voigt's averages, an upper bound. Neighbours are counted within 1.32 times the cation's usual distance to its three nearest anions, and their means are over the cations. The mean bond length averages each kind of bond's median. The formation energy is from the elements' crystals and molecules, whose runs had their own cutoff and k-meshes, with no correction. The electrons' responses are plain r²SCAN's. The spectrum is of independent electrons on a finer mesh, with the empty bands raised by HSE06's shift. Tauc's line is fitted where α is 30,000 to 200,000 per cm, and no gap is given where it ends well below the cells' lowest transitions. The index is at 633 nm, from ε∞ in a finite field, with that spectrum's dispersion.", "check_against_measurements": {"summary": "Against measurements on dense films and bulk glasses of oxides and oxynitrides, this method's mean error, and its root-mean-square error in a change, were: density 1% low and 5% (45 cases); Young's modulus 18% low and 21% (29 cases); index 1% high and 3% (34 cases); dielectric constant κ 3% low and 37% (76 cases); Tauc gap 13% low and 23% (31 cases, and 1 with no value). Over amorphous materials of all sorts, they were 1% high and 2% for 50 bond lengths, and 1% high and 13% for 53 coordination numbers. No formation energy or thermal conductivity was compared.", "properties": {"density": {"bar": "met", "least_change_taken_as_resolved": "12%"}, "Young's modulus": {"bar": "missed, with an error in a change of 21% (23% among films), against a bar of 11% and 64% for predicting no change", "least_change_taken_as_resolved": "26%"}, "refractive index": {"bar": "missed, with an error in a change of 4.1% among films, against a bar of 3.5% and 19% for predicting no change", "least_change_taken_as_resolved": "7%"}, "dielectric constant κ": {"bar": "missed, with an error in a change of 37% (45% among films), against a bar of 15% and 90% for predicting no change", "least_change_taken_as_resolved": "45%"}, "Tauc gap": {"bar": "missed, with an error in a change of 23%, against a bar of 9% and 39% for predicting no change", "least_change_taken_as_resolved": "26%"}, "mean bond length": {"bar": "missed, with an error in a change of 2.7% among films, against a bar of 2% and 22% for predicting no change", "least_change_taken_as_resolved": "4%"}, "mean coordination number": {"bar": "missed, with an error in a change of 13% (15% among films), against a bar of 10% and 69% for predicting no change", "least_change_taken_as_resolved": "17%"}}}, "atoms_in_the_cell": {"Mg": 9, "N": 28, "O": 33, "Si": 33}, "density_g_per_cm3": 2.673, "youngs_modulus_gpa": 141.959, "mean_coordination": 4.095, "mean_bond_length_angstrom": 1.776, "formation_energy_ev_per_atom": -2.029, "bulk_modulus_gpa": 95.511, "shear_modulus_gpa": 56.68, "failures": [], "structure_from_the_learned_potential": {"cubic_cell_side_angstrom": 10.878, "positions_angstrom": {"Mg": [[0.649, 1.463, 5.876], [8.894, 7.094, 8.72], [0.237, 9.12, 7.454], [7.162, 3.068, 2.144], [7.655, 0.374, 3.959], [2.086, 3.654, 6.801], [2.706, 8.584, 1.598], [6.174, 2.226, 5.58], [8.969, 1.818, 0.04]], "N": [[5.586, 5.35, 9.462], [6.702, 1.717, 0.427], [7.018, 7.813, 9.286], [5.655, 4.061, 1.05], [4.671, 8.359, 8.906], [0.763, 4.597, 8.129], [7.933, 5.544, 0.402], [1.547, 6.893, 1.505], [10.867, 7.068, 9.64], [2.564, 8.163, 5.071], [7.166, 5.797, 5.636], [5.054, 6.414, 7.153], [7.528, 2.467, 4.035], [6.243, 3.552, 7.209], [8.538, 10.273, 5.569], [2.118, 9.687, 8.194], [10.152, 2.298, 9.292], [4.206, 9.08, 3.021], [5.637, 0.245, 4.807], [6.217, 9.81, 10.655], [10.011, 6.136, 1.644], [6.642, 10.013, 7.513], [2.544, 1.723, 7.589], [4.616, 2.702, 9.501], [5.527, 8.45, 5.437], [8.647, 0.029, 0.921], [2.564, 6.791, 8.495], [8.075, 8.241, 1.161]], "O": [[0.724, 6.424, 4.177], [10.873, 0.348, 7.239], [1.682, 2.967, 5.037], [9.213, 4.838, 4.137], [9.338, 9.625, 3.157], [0.886, 4.337, 2.756], [8.71, 3.53, 6.242], [10.683, 4.46, 10.644], [8.999, 3.291, 1.388], [0.317, 10.755, 9.795], [3.11, 0.593, 9.93], [1.91, 10.649, 0.977], [0.583, 7.078, 6.873], [3.663, 4.338, 7.794], [2.076, 10.877, 5.647], [6.332, 10.763, 2.351], [4.27, 10.493, 6.96], [10.291, 2.475, 4.303], [9.221, 8.695, 7.616], [1.599, 10.119, 3.271], [1.879, 2.957, 9.951], [8.755, 0.188, 8.51], [9.098, 7.533, 4.756], [2.548, 5.644, 6.018], [5.786, 6.97, 0.682], [10.604, 8.779, 0.919], [2.462, 8.827, 10.452], [3.774, 0.784, 2.7], [0.142, 9.186, 5.247], [8.235, 5.425, 8.094], [7.531, 6.391, 3.034], [4.66, 6.473, 4.401], [1.338, 1.814, 2.649]], "Si": [[4.206, 8.072, 4.354], [8.304, 6.157, 4.451], [3.468, 5.909, 7.371], [5.635, 6.893, 8.709], [2.999, 2.049, 9.206], [1.872, 10.408, 10.164], [8.329, 6.658, 1.662], [9.42, 4.677, 0.706], [2.197, 0.494, 2.372], [6.077, 9.346, 8.978], [6.182, 5.411, 0.203], [2.761, 0.077, 7.207], [8.358, 10.031, 7.262], [6.956, 0.105, 0.802], [0.231, 7.27, 0.443], [5.503, 2.754, 0.041], [1.522, 6.84, 5.514], [5.171, 3.969, 8.425], [4.939, 10.609, 3.276], [6.749, 8.193, 0.115], [5.58, 10.012, 6.123], [1.658, 9.567, 4.769], [2.989, 8.399, 8.913], [7.608, 4.57, 6.93], [0.882, 6.245, 8.428], [5.746, 6.733, 5.643], [9.248, 9.474, 1.494], [10.291, 0.764, 8.69], [8.86, 3.287, 4.635], [0.678, 5.952, 2.603], [0.872, 3.002, 3.648], [9.424, 9.13, 4.726], [0.404, 3.54, 9.415]]}}, "structure_relaxed_by_dft": {"cubic_cell_side_angstrom": 10.867, "positions_angstrom": {"Mg": [[0.625, 1.462, 5.866], [8.889, 7.094, 8.715], [0.226, 9.104, 7.461], [7.155, 3.069, 2.147], [7.637, 0.378, 3.959], [2.086, 3.643, 6.79], [2.724, 8.567, 1.573], [6.159, 2.233, 5.574], [8.979, 1.822, 0.058]], "N": [[5.569, 5.347, 9.462], [6.688, 1.719, 0.435], [7.006, 7.812, 9.277], [5.634, 4.062, 1.066], [4.669, 8.352, 8.883], [0.76, 4.586, 8.116], [7.915, 5.545, 0.405], [1.548, 6.89, 1.497], [10.861, 7.078, 9.616], [2.566, 8.153, 5.057], [7.17, 5.788, 5.639], [5.055, 6.399, 7.147], [7.521, 2.462, 4.034], [6.249, 3.544, 7.214], [8.526, 10.264, 5.559], [2.109, 9.682, 8.205], [10.14, 2.298, 9.289], [4.209, 9.066, 3.007], [5.612, 0.249, 4.802], [6.211, 9.808, 10.647], [9.998, 6.133, 1.644], [6.631, 10.018, 7.504], [2.537, 1.723, 7.59], [4.605, 2.711, 9.504], [5.524, 8.443, 5.432], [8.644, 0.038, 0.926], [2.565, 6.776, 8.481], [8.068, 8.239, 1.163]], "O": [[0.715, 6.415, 4.169], [10.862, 0.335, 7.238], [1.693, 2.954, 5.025], [9.213, 4.83, 4.13], [9.345, 9.613, 3.15], [0.882, 4.332, 2.743], [8.72, 3.527, 6.24], [10.672, 4.468, 10.637], [8.986, 3.29, 1.387], [0.307, 10.734, 9.789], [3.113, 0.589, 9.926], [1.903, 10.624, 0.967], [0.583, 7.073, 6.861], [3.667, 4.322, 7.767], [2.063, 10.865, 5.649], [6.337, 10.751, 2.355], [4.252, 10.465, 6.966], [10.286, 2.466, 4.3], [9.2, 8.685, 7.604], [1.592, 10.118, 3.269], [1.877, 2.957, 9.951], [8.741, 0.185, 8.509], [9.099, 7.525, 4.744], [2.544, 5.634, 6.002], [5.77, 6.972, 0.687], [10.599, 8.776, 0.908], [2.466, 8.803, 10.438], [3.775, 0.782, 2.673], [0.144, 9.17, 5.242], [8.24, 5.414, 8.106], [7.517, 6.384, 3.038], [4.666, 6.458, 4.389], [1.336, 1.813, 2.627]], "Si": [[4.211, 8.061, 4.34], [8.302, 6.147, 4.45], [3.468, 5.895, 7.354], [5.631, 6.884, 8.702], [3.0, 2.049, 9.204], [1.871, 10.386, 10.137], [8.313, 6.656, 1.665], [9.404, 4.679, 0.705], [2.195, 0.488, 2.355], [6.071, 9.346, 8.968], [6.162, 5.405, 0.216], [2.748, 0.083, 7.204], [8.344, 10.03, 7.251], [6.955, 0.112, 0.805], [0.244, 7.275, 0.43], [5.483, 2.75, 0.062], [1.521, 6.833, 5.501], [5.17, 3.965, 8.424], [4.937, 10.596, 3.269], [6.738, 8.192, 0.122], [5.566, 10.007, 6.121], [1.658, 9.557, 4.761], [2.992, 8.381, 8.898], [7.612, 4.559, 6.937], [0.878, 6.233, 8.41], [5.748, 6.728, 5.64], [9.245, 9.471, 1.489], [10.276, 0.763, 8.69], [8.852, 3.28, 4.63], [0.679, 5.947, 2.592], [0.877, 2.997, 3.637], [9.417, 9.123, 4.72], [0.402, 3.539, 9.41]]}}, "run_times": ["melt and quench on the learned potential PET-MAD-S 1.6 (with VASP's single points, to correct its pressure), 6 runs (100 to 103 atoms): 6,706 to 8,134 s each on 4 vCPUs (AMD EPYC).", "r²SCAN+rVV10 relaxation in VASP, 6 runs (100 to 103 atoms): 163 to 533 s each on 16 vCPUs (AMD EPYC, Intel Xeon).", "r²SCAN response to a field in VASP, 4 runs (100 to 101 atoms): 444 to 1,117 s each on 16 vCPUs (AMD EPYC, Intel Xeon).", "r²SCAN+rVV10 force constants in VASP, 4 runs (100 to 101 atoms): 375 to 591 s each on 16 vCPUs (AMD EPYC, Intel Xeon).", "r²SCAN+rVV10 elastic constants in VASP, 6 runs (100 to 103 atoms): 664 to 1,232 s each on 16 vCPUs (AMD EPYC).", "HSE06 levels in VASP, 4 runs (100 to 101 atoms): 73 to 188 s each on 16 vCPUs (AMD EPYC, Intel Xeon).", "r²SCAN optical spectrum in VASP, 4 runs (100 to 101 atoms): 507 to 1,171 s each on 16 vCPUs (AMD EPYC, Intel Xeon)."]}